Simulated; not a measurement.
{"formula": "Na5H29I2O24", "space_group": "P-1", "property": "band gap under pressure", "method": {"name": "r²SCAN+rVV10, from cells of slightly less and more volume with the shape and atoms relaxed, at 0 K", "program": "dft", "known_error": "In our tests of r²SCAN on nine mostly stiff crystals without moments, the gap's dE/d ln V was on average 1.0 eV from the measured one and its dE/dP 7 meV per GPa, though a soft crystal's error per GPa can be many times that."}, "notes": ["Its molecules, chains or layers are only weakly bound to one another, so the modulus, and any slope per GPa, is rough.", "The slopes leave out spin–orbit coupling, which can change them.", "The remaining notes are on the crystal's structure and ground state.", "The gap in r²SCAN+rVV10 is typically 20 to 30% too narrow, by our tests."], "caution": "The crystal's structure or ground state is in some doubt; see the notes after the results.", "structure": {"cell": {"a": 8.915, "b": 8.98, "c": 8.599, "alpha": 122.31, "beta": 97.62, "gamma": 95.81}, "sites": [["Na", "1a", 0, 0, 0], ["Na", "2i", 0.1064, 0.6096, 0.8489], ["Na", "2i", 0.3761, 0.3617, 0.6279], ["H", "1c", 0, 0.5, 0], ["H", "2i", -0.0781, 0.6844, 0.6276], ["H", "2i", 0.0433, 0.8227, 0.2141], ["H", "2i", 0.1634, 0.1737, 0.6748], ["H", "2i", 0.0769, 0.8027, 0.646], ["H", "2i", 0.1595, 0.3569, 0.8569], ["H", "2i", 0.1792, 0.5763, 0.1767], ["H", "2i", 0.2038, 0.933, 0.2544], ["H", "2i", 0.2775, 0.3231, 0.2654], ["H", "2i", 0.2533, 0.0944, 0.9203], ["H", "2i", 0.3017, 0.5278, 0.4208], ["H", "2i", 0.3457, 0.0791, 0.0766], ["H", "2i", 0.3966, 0.7431, 0.8099], ["H", "2i", 0.4295, 0.7112, 0.9696], ["H", "2i", 0.4366, 0.7469, 0.2437], ["I", "2i", 0.4056, 0.9532, 0.616], ["O", "2i", 0.0278, 0.7447, 0.7003], ["O", "2i", 0.1445, 0.2941, 0.7169], ["O", "2i", 0.1142, 0.4708, 0.0634], ["O", "2i", 0.107, 0.8687, 0.1598], ["O", "2i", 0.2128, 0.981, 0.6527], ["O", "2i", 0.256, 0.1208, 0.0464], ["O", "2i", 0.2811, 0.4086, 0.4001], ["O", "2i", 0.3813, 0.0329, 0.437], ["O", "2i", 0.3578, 0.7199, 0.4112], ["O", "2i", 0.3667, 0.6562, 0.8423], ["O", "2i", 0.4799, 0.2178, 0.8027], ["O", "2i", 0.476, 0.914, 0.7935]], "relaxed_in": "r²SCAN+rVV10", "starting_structure": "a calculated one from the Materials Project"}, "values": {"gap_slope_with_pressure_meV_per_GPa": -67.3, "gap_slope_with_log_volume_eV": 1.41, "least_direct_gap_slope_with_log_volume_eV": 1.44, "hydrostatic_bulk_modulus_GPa": 20.9}, "ground_state": {"method": "r²SCAN+rVV10", "program": "dft", "energy_above_hull_meV_per_atom": 26, "band_gap_eV": 2.71, "band_gap_with_spin_orbit_eV": 2.71, "magnetic_order": "none"}, "notes_on_the_results": {"notes": ["With 2% less and more volume (steps of 0.02 in ln V), and the shape and atoms relaxed, the pressure changes by +0.43 and −0.40 GPa, which is a bulk modulus of 20.9 GPa. Each 1% of volume changes a by 0.60%, b by 0.03% and c by 0.25%, and the angles too.", "The r²SCAN+rVV10 gap changes by −25 meV when squeezed and by +31 meV when stretched, so dE/d ln V is 1.41 eV and dE/dP is −67.3 meV per GPa.", "The least direct gap changes by −26 meV when squeezed and by +32 meV when stretched, so its dE/d ln V is 1.44 eV and its dE/dP is −68.9 meV per GPa.", "The remaining notes are on the crystal's structure and ground state.", "The crystal's relaxation moved far from the starting structure."]}, "run_times": {"this_property": ["r²SCAN+rVV10 relaxation in a fixed cell, 9 runs (60 atoms, 100 k-points): from 74 s (7 steps) to 4.1 min (9 steps) on 16 vCPUs, summing to 19 min.", "r²SCAN+rVV10 single point with band energies, 3 runs (60 atoms, 3×3×3 k-mesh, bands at 53 k-points): 22 to 43 s each on 16 vCPUs (Intel Xeon), summing to 1.8 min.", "Together these used 5.5 vCPU-hours."]}}